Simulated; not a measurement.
{"series": "Wet etching by H₃PO₄, with 3 further water molecules: M(OH)F(H₂O)–NHM(OH)₂(H₂O)", "what_changes": "the element M", "about": "These values are gathered from the members' own records, and the series may have further members that aren't given here. A pair of members is compared in the methods that have both. The methods disagree on it if two put it in opposite orders, each by more than any stated margin, and it's otherwise too close to tell if one is within that margin. Signs are counted likewise. A percentage is null where the mean size is within the margin. Agreement between methods doesn't show that they're right.", "quantities": [{"quantity": "the free-energy barrier at 25 °C, in kJ/mol, as the largest rise from the separate reactants, their complex or an intermediate", "methods_and_checks": ["Each cluster is a free molecule, whose name gives the bond that breaks after a dash, or as atoms 1 and 2 of its SMILES, and one step's rate isn't a film's etch rate. The functionals' values are def2-TZVPD single points by PySCF 2.15.1, in SMD water unless another continuum is named, on B3LYP-D4's structures, which a learned potential proposed, and with B3LYP-D4's vibrations. Any CCSD(T) is Psi4 1.11's DLPNO, with MP2's correction to the basis limit and ωB97M-V's solvation. The separate reactants are the cluster alone, and the etchant with its waters, each at 1 mol/L but for water, which is pure. Every method's barrier is along the path whose top is the lowest found by ωB97M-V, though it may start from a minimum beside that path, and every method's highest free energy is on that same path, which needn't be the lowest by the other methods. These calculations missed their check against measurements. ωB97M-V's barriers are 13 kJ/mol (17%) off on average for molecules in water, and order 49 of 53 clearly different pairs rightly, but its differences are about as far off as the measured ones are large. Against films' etch rates it's 27 kJ/mol (30%) off for Si, Ge and their compounds, and 44 (54%) too low for metals' oxides. It orders only 24 of 35 clear pairs of films rightly, and wrongly makes nitride faster than silica in dilute HF, and Ge slower than Si in H₂O₂.", "A metal starts with at most four neighbours here, fewer than it has in many solids, and so may react far more easily than its film. Its levels include its uptake of water, which is taken to be fast, so they aren't like for like with a nonmetal's. It can take up only the case's own few waters, which it shares with any second metal, so it may still have too few."], "members": [{"member": "Al(OH)F(H₂O)–NHAl(OH)₂(H₂O)", "note": "Binding first. The cluster's form has NH₂(Al)(Al) and OH(Al) in place of the named form's NH(Al)(Al) and OH₂(Al), since none was found that is clearly lower by ωB97M-V. Its record lists a doubt.", "ωB97M-V": 68.1, "PBE0-D3(BJ)": 61.7, "r²SCAN-D4": 60.5, "LC-ωPBE-D3(BJ)": 68.3, "ωB97M-V in C-PCM": 67.7}, {"member": "In(OH)F(H₂O)–NHIn(OH)₂(H₂O)", "note": "Binding first. The cluster's form has NH₂(In)(In) and OH(In) in place of the named form's NH(In)(In) and OH₂(In), since none was found that is clearly lower by ωB97M-V.", "ωB97M-V": 76.7, "PBE0-D3(BJ)": 74.5, "r²SCAN-D4": 73.7, "LC-ωPBE-D3(BJ)": 78.3, "ωB97M-V in C-PCM": 76.3}, {"member": "Sc(OH)F(H₂O)–NHSc(OH)₂(H₂O)", "note": "Binding first. The cluster's form has NH₂(Sc)(Sc) and OH(Sc) in place of the named form's NH(Sc)(Sc) and OH₂(Sc), since none was found that is clearly lower by ωB97M-V.", "ωB97M-V": 54.5, "PBE0-D3(BJ)": 50.6, "r²SCAN-D4": 46.9, "LC-ωPBE-D3(BJ)": 54.0, "ωB97M-V in C-PCM": 55.3}], "agreement": {"margin": 4.0, "all methods": {"on_each_member's_sign": {"agree": 3, "disagree": 0}, "on_each_pair's_order": {"agree": 3, "disagree": 0}}, "PBE0-D3(BJ) against ωB97M-V": {"on_each_member's_sign": {"agree": 3, "disagree": 0}, "on_each_pair's_order": {"agree": 3, "disagree": 0}, "mean_difference": -4.17, "mean_absolute_difference_as_percent_of_the_mean_size": 6.3, "mean_absolute_difference_in_changes_between_members_as_percent_of_their_mean_size": 18.9}, "r²SCAN-D4 against ωB97M-V": {"on_each_member's_sign": {"agree": 3, "disagree": 0}, "on_each_pair's_order": {"agree": 3, "disagree": 0}, "mean_difference": -6.07, "mean_absolute_difference_as_percent_of_the_mean_size": 9.1, "mean_absolute_difference_in_changes_between_members_as_percent_of_their_mean_size": 20.7}, "LC-ωPBE-D3(BJ) against ωB97M-V": {"on_each_member's_sign": {"agree": 3, "disagree": 0}, "on_each_pair's_order": {"agree": 3, "disagree": 0}, "mean_difference": 0.433, "mean_absolute_difference_as_percent_of_the_mean_size": 1.2, "mean_absolute_difference_in_changes_between_members_as_percent_of_their_mean_size": 9.5}, "ωB97M-V in C-PCM against ωB97M-V": {"on_each_member's_sign": {"agree": 3, "disagree": 0}, "on_each_pair's_order": {"agree": 3, "disagree": 0}, "mean_difference": 0.0, "mean_absolute_difference_as_percent_of_the_mean_size": 0.8, "mean_absolute_difference_in_changes_between_members_as_percent_of_their_mean_size": 5.4}}}, {"quantity": "the path's highest free energy above the separate reactants at 25 °C, in kJ/mol", "methods_and_checks": ["Each cluster is a free molecule, whose name gives the bond that breaks after a dash, or as atoms 1 and 2 of its SMILES, and one step's rate isn't a film's etch rate. The functionals' values are def2-TZVPD single points by PySCF 2.15.1, in SMD water unless another continuum is named, on B3LYP-D4's structures, which a learned potential proposed, and with B3LYP-D4's vibrations. Any CCSD(T) is Psi4 1.11's DLPNO, with MP2's correction to the basis limit and ωB97M-V's solvation. The separate reactants are the cluster alone, and the etchant with its waters, each at 1 mol/L but for water, which is pure. Every method's barrier is along the path whose top is the lowest found by ωB97M-V, though it may start from a minimum beside that path, and every method's highest free energy is on that same path, which needn't be the lowest by the other methods. These calculations missed their check against measurements. ωB97M-V's barriers are 13 kJ/mol (17%) off on average for molecules in water, and order 49 of 53 clearly different pairs rightly, but its differences are about as far off as the measured ones are large. Against films' etch rates it's 27 kJ/mol (30%) off for Si, Ge and their compounds, and 44 (54%) too low for metals' oxides. It orders only 24 of 35 clear pairs of films rightly, and wrongly makes nitride faster than silica in dilute HF, and Ge slower than Si in H₂O₂.", "A metal starts with at most four neighbours here, fewer than it has in many solids, and so may react far more easily than its film. Its levels include its uptake of water, which is taken to be fast, so they aren't like for like with a nonmetal's. It can take up only the case's own few waters, which it shares with any second metal, so it may still have too few."], "members": [{"member": "Al(OH)F(H₂O)–NHAl(OH)₂(H₂O)", "ωB97M-V": -5.4, "PBE0-D3(BJ)": -6.3, "r²SCAN-D4": -19.4, "LC-ωPBE-D3(BJ)": -4.3, "ωB97M-V in C-PCM": -19.2}, {"member": "In(OH)F(H₂O)–NHIn(OH)₂(H₂O)", "ωB97M-V": -29.1, "PBE0-D3(BJ)": -12.4, "r²SCAN-D4": -42.5, "LC-ωPBE-D3(BJ)": -15.9, "ωB97M-V in C-PCM": -50.1}, {"member": "Sc(OH)F(H₂O)–NHSc(OH)₂(H₂O)", "ωB97M-V": -107.4, "PBE0-D3(BJ)": -92.3, "r²SCAN-D4": -107.5, "LC-ωPBE-D3(BJ)": -102.6, "ωB97M-V in C-PCM": -122.2}], "agreement": {"margin": 4.0, "all methods": {"on_each_member's_sign": {"agree": 3, "disagree": 0}, "on_each_pair's_order": {"agree": 3, "disagree": 0}}, "PBE0-D3(BJ) against ωB97M-V": {"on_each_member's_sign": {"agree": 3, "disagree": 0}, "on_each_pair's_order": {"agree": 3, "disagree": 0}, "mean_difference": 10.3, "mean_absolute_difference_as_percent_of_the_mean_size": 23.0, "mean_absolute_difference_in_changes_between_members_as_percent_of_their_mean_size": 17.3}, "r²SCAN-D4 against ωB97M-V": {"on_each_member's_sign": {"agree": 3, "disagree": 0}, "on_each_pair's_order": {"agree": 3, "disagree": 0}, "mean_difference": -9.17, "mean_absolute_difference_as_percent_of_the_mean_size": 19.4, "mean_absolute_difference_in_changes_between_members_as_percent_of_their_mean_size": 13.6}, "LC-ωPBE-D3(BJ) against ωB97M-V": {"on_each_member's_sign": {"agree": 3, "disagree": 0}, "on_each_pair's_order": {"agree": 3, "disagree": 0}, "mean_difference": 6.37, "mean_absolute_difference_as_percent_of_the_mean_size": 13.5, "mean_absolute_difference_in_changes_between_members_as_percent_of_their_mean_size": 11.9}, "ωB97M-V in C-PCM against ωB97M-V": {"on_each_member's_sign": {"agree": 3, "disagree": 0}, "on_each_pair's_order": {"agree": 3, "disagree": 0}, "mean_difference": -16.5, "mean_absolute_difference_as_percent_of_the_mean_size": 35.0, "mean_absolute_difference_in_changes_between_members_as_percent_of_their_mean_size": 7.1}}}, {"quantity": "the free energy of the whole reaction with the neutral reagent, between separate molecules with no explicit water at 25 °C, in kJ/mol", "methods_and_checks": ["Each cluster is a free molecule, whose name gives the bond that breaks after a dash, or as atoms 1 and 2 of its SMILES, and one step's rate isn't a film's etch rate. The functionals' values are def2-TZVPD single points by PySCF 2.15.1, in SMD water unless another continuum is named, on B3LYP-D4's structures, which a learned potential proposed, and with B3LYP-D4's vibrations. Any CCSD(T) is Psi4 1.11's DLPNO, with MP2's correction to the basis limit and ωB97M-V's solvation. The separate reactants are the cluster alone, and the etchant with its waters, each at 1 mol/L but for water, which is pure.", "Against eight measured equilibria, ωB97M-V's net reactions are 28 kJ/mol (109%) too favourable for the four in which HF replaces a borate's OH, and 6 (47%) off on average for the rest."], "members": [{"member": "Al(OH)F(H₂O)–NHAl(OH)₂(H₂O)", "note": "The form of [OH][Al]([OH])(<-[OH2])[NH][Al]([OH])(<-[OH2])[F] that is used has NH₂(Al)(Al) and OH(Al) in place of the named form's NH(Al)(Al) and OH₂(Al), since none was found that is clearly lower by ωB97M-V. The form of [NH2][Al]([OH])([OH])<-[OH2] that is used has NH₃(Al) and OH(Al) in place of the named form's NH₂(Al) and OH₂(Al), since none was found that is clearly lower by ωB97M-V.", "ωB97M-V": -69.2, "PBE0-D3(BJ)": -64.6, "r²SCAN-D4": -67.4, "LC-ωPBE-D3(BJ)": -67.0, "CCSD(T)": -74.2, "ωB97M-V in C-PCM": -67.7}, {"member": "In(OH)F(H₂O)–NHIn(OH)₂(H₂O)", "note": "The form of [OH][In]([OH])(<-[OH2])[NH][In]([OH])(<-[OH2])[F] that is used has NH₂(In)(In) and OH(In) in place of the named form's NH(In)(In) and OH₂(In), since none was found that is clearly lower by ωB97M-V. The form of [NH2][In]([OH])([OH])<-[OH2] that is used has NH₃(In) and OH(In) in place of the named form's NH₂(In) and OH₂(In), since none was found that is clearly lower by ωB97M-V.", "ωB97M-V": -35.9, "PBE0-D3(BJ)": -31.5, "r²SCAN-D4": -34.8, "LC-ωPBE-D3(BJ)": -35.4, "CCSD(T)": -37.4, "ωB97M-V in C-PCM": -34.4}, {"member": "Sc(OH)F(H₂O)–NHSc(OH)₂(H₂O)", "note": "The form of [OH][Sc]([OH])(<-[OH2])[NH][Sc]([OH])(<-[OH2])[F] that is used has NH₂(Sc)(Sc) and OH(Sc) in place of the named form's NH(Sc)(Sc) and OH₂(Sc), since none was found that is clearly lower by ωB97M-V. The form of [NH2][Sc]([OH])([OH])<-[OH2] that is used has NH₃(Sc) and OH(Sc) in place of the named form's NH₂(Sc) and OH₂(Sc), since none was found that is clearly lower by ωB97M-V.", "ωB97M-V": -99.8, "PBE0-D3(BJ)": -96.3, "r²SCAN-D4": -98.4, "LC-ωPBE-D3(BJ)": -101.6, "CCSD(T)": -101.3, "ωB97M-V in C-PCM": -85.4}], "agreement": {"margin": 4.0, "all methods": {"on_each_member's_sign": {"agree": 3, "disagree": 0}, "on_each_pair's_order": {"agree": 3, "disagree": 0}}, "PBE0-D3(BJ) against ωB97M-V": {"on_each_member's_sign": {"agree": 3, "disagree": 0}, "on_each_pair's_order": {"agree": 3, "disagree": 0}, "mean_difference": 4.17, "mean_absolute_difference_as_percent_of_the_mean_size": 6.1, "mean_absolute_difference_in_changes_between_members_as_percent_of_their_mean_size": 1.7}, "r²SCAN-D4 against ωB97M-V": {"on_each_member's_sign": {"agree": 3, "disagree": 0}, "on_each_pair's_order": {"agree": 3, "disagree": 0}, "mean_difference": 1.43, "mean_absolute_difference_as_percent_of_the_mean_size": 2.1, "mean_absolute_difference_in_changes_between_members_as_percent_of_their_mean_size": 1.1}, "LC-ωPBE-D3(BJ) against ωB97M-V": {"on_each_member's_sign": {"agree": 3, "disagree": 0}, "on_each_pair's_order": {"agree": 3, "disagree": 0}, "mean_difference": 0.3, "mean_absolute_difference_as_percent_of_the_mean_size": 2.2, "mean_absolute_difference_in_changes_between_members_as_percent_of_their_mean_size": 6.3}, "CCSD(T) against ωB97M-V": {"on_each_member's_sign": {"agree": 3, "disagree": 0}, "on_each_pair's_order": {"agree": 3, "disagree": 0}, "mean_difference": -2.67, "mean_absolute_difference_as_percent_of_the_mean_size": 3.9, "mean_absolute_difference_in_changes_between_members_as_percent_of_their_mean_size": 5.5}, "ωB97M-V in C-PCM against ωB97M-V": {"on_each_member's_sign": {"agree": 3, "disagree": 0}, "on_each_pair's_order": {"agree": 3, "disagree": 0}, "mean_difference": 5.8, "mean_absolute_difference_as_percent_of_the_mean_size": 8.5, "mean_absolute_difference_in_changes_between_members_as_percent_of_their_mean_size": 20.2}}}]}